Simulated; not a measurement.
{"formula": "RbBe2P3O10", "space_group": "C2/c", "property": "point defect", "of": {"defect": "Al on Be's site"}, "method": {"name": "HSE06 supercell at one k-point, with the atoms held where r²SCAN left them after a search in PBEsol, and corrected for its size", "program": "VASP 6.6.1, with our DFT code for the band gap and the permittivities, and pydefect 0.10.1 for the correction"}, "notes": ["Charges from +1 to −1 were calculated, in a supercell of 128 atoms whose images lie 12.2 Å apart. There, at one mean-value k-point, away from Γ, VASP relaxed 13 defect structures with PBEsol, and then, with r²SCAN, the best at each charge that the defect held. A relaxation stops, often at its first step in the second functional, once it is predicted to gain under 4 meV more in the first or 8 meV in the second, and that gain is counted. One that runs out of steps may have up to 50 meV left. The size correction (after Kumagai and Oba) uses a static permittivity of 4.7 to 6.1 by axis.", "Only the nearest neighbours are listed, so longer bonds may be left out.", "The remaining notes are on the crystal's structure and ground state.", "The gap in r²SCAN is typically 20 to 30% too narrow, by our tests."], "caution": "Some of these results are doubtful; see the notes after them.", "values": {"host_band_gap_eV": 7.6, "stable_charges": [1, -1], "transition_levels": [{"charges": "+1/-1", "above_valence_band_eV": 5.37, "below_conduction_band_eV": 2.23}]}, "structure": {"cell": {"a": 12.213, "b": 8.715, "c": 8.956, "beta": 117.4}, "sites": [["Rb", "4e", 0, 0.2001, 0.25], ["Be", "8f", 0.2438, 0.0438, 0.0623], ["P", "4e", 0, 0.6188, 0.25], ["P", "8f", 0.1828, 0.1849, 0.7467], ["O", "8f", 0.0486, 0.2709, 0.6523], ["O", "8f", 0.106, 0.4727, 0.8763], ["O", "8f", 0.1707, 0.0675, 0.8625], ["O", "8f", 0.1955, 0.115, 0.6018], ["O", "8f", 0.2246, 0.1893, 0.1629]], "relaxed_in": "r²SCAN", "starting_structure": "a measured one from the Crystallography Open Database"}, "ground_state": {"method": "r²SCAN", "program": "our DFT code", "energy_above_hull_meV_per_atom": 0, "magnetic_order": "none"}, "notes_on_the_results": {"notes": ["VASP then ran HSE06 on three of the defect's structures and on the perfect cell, with the atoms held. Those are the states that were stable in r²SCAN or might become so, and the hybrid hasn't tested any other charge. The valence-band top is the perfect cell's highest level, moved by r²SCAN's step from its k-point to the true top, and the gap of 7.6 eV is HSE06's by our DFT code.", "As the Fermi level rises through the gap, the defect's charge goes from +1 to −1. (+1/−1) lies 5.37 eV above the valence-band top and 2.23 eV below the conduction-band bottom. It takes more than one electron at once (negative U), and there the charge 0 lies 1.07 eV higher.", "Counting from the valence-band top, the study from r²SCAN's energies, in the same gap, has (+1/−1) at 5.34 eV.", "At a charge of +1, it has 4 O at 1.72 to 1.76 Å, where Be had 4 O at 1.60 to 1.66 Å. At a charge of −1, it has 4 O at 1.70 to 1.77 Å, where Be had 4 O at 1.60 to 1.66 Å, and lies 0.3 Å off the site, and one O atom has moved 1.3 Å away from the defect's site.", "HSE06 often makes so wide a gap too narrow, by a few tenths of an eV or, in the widest, by over 2 eV, so levels may lie further from one edge or both than is given, and one just inside the true gap may be missed."], "on_the_method": {"known_error": "Twenty donors' levels were 0.13 eV from measured ones on average, but the eight deeper than 0.1 eV were 0.3 off and the worst 1.2."}}, "run_times": {"this_property": ["Our DFT code, r²SCAN single point (32 atoms, 3×3×3 k-mesh): 12 s on 4 vCPUs (AMD EPYC).", "Our DFT code, HSE06 single point with band energies (32 atoms, 16 k-points, bands at 1 k-point): 68 s on 16 vCPUs (AMD EPYC).", "Our DFT code, r²SCAN single point with band energies (32 atoms, 48 k-points, bands at 4 k-points): 10 s on 16 vCPUs (AMD EPYC).", "Our DFT code, r²SCAN DFPT Γ-point phonons, permittivity and Born charges with their ground state (32 atoms, 3×3×3 k-mesh, further k-points of its own for the field's response): 52 s on 16 vCPUs (AMD EPYC).", "pydefect, finite-size charge corrections, 14 runs: 2 to 4 s each on 4 vCPUs, summing to 38 s.", "Its runs, timed or not, include those on the perfect crystal, and the semilocal search for the defect's structures."]}}